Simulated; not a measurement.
{"material": "amorphous Zr₀.₉Hf₀.₁O₂ on 4H-SiC", "family": "amorphous insulators on GaN and silicon carbide", "design": {"channel": "4H-SiC", "host": "Zr", "guest": "Hf", "share": 0.1, "nitrogen": 0}, "what": "one cell of amorphous Zr₀.₉Hf₀.₁O₂", "formula": "Hf3Zr30O66", "method": "Quenched from the melt with the learned potential PET-MAD, which also gave the vibrations, and relaxed with its cell in r²SCAN (our DFT code). The gap with vibrations is from one snapshot, so its difference from the gap at rest is noisy. A gap is at Γ. It passes over one filled level for every 20 anions, and up to as many empty ones that are spread over fewer than ten atoms. The optical permittivity is from r²SCAN in VASP.", "check_against_measurements": {"summary": "Barriers for holes were compared with 18 photoemission values from three groups, mostly of simple oxides on GaN. A change of insulator within one group's values was 0.63 eV off, against 1.03 eV for predicting no change, but among the metal oxides alone it was hardly better than predicting no change. Barriers for electrons failed the same check (1.6 eV off, no better than no change), and oxynitrides, the interface's own dipole and the other properties are unchecked.", "properties": {"barrier for holes": {"bar": "missed, with an error in a change of 0.63 eV, where 0.5 was allowed and predicting no change gives 1.03", "least_change_taken_as_resolved": "0.65 eV"}}, "failed": {"barrier for electrons": "an error in a change of 1.63 eV, against a bar of 0.50 and 1.60 for predicting no change"}}, "known_limit": "Against 12 measured cases on GaN and SiC, ten of this method's conduction edges were within about 0.8 eV, as often high as low. MgO's was about 3 eV too low, and that of an oxide of Al and Ti 1.5 eV too high. So a change in the barrier for electrons between insulators was no better than predicting none.", "caveats": ["By our own rule, a cell is partly crystallised if its cations' strongest Bragg peak is over half a perfect crystal's. Glassy ones have 0.15 to 0.4 of it, and some lie between.", "The hybrid's gaps of these glasses can miss those of real films by about 2 eV either way. Silica's is 9.9 eV against a measured 8.9 (Afanas'ev and Stesmans, 2000), and MgO's barriers on GaN are 2.3 eV for holes and 0.1 for electrons, against a measured 1.2 and 2.8 (Supardan and colleagues, 2019)."], "quench_ps": 14.1, "partly_crystallised": false, "density_g_cm3": 5.783, "optical_permittivity_zz": 4.571, "gap_ev": {"r2scan": 4.314, "hse06": 5.4, "dielectric_dependent_pbe0": 5.868, "dielectric_dependent_pbe0_with_vibrations": 5.813}, "cations": {"Hf": {"anions_around": 6.0, "median_bond_angstrom": 2.085}, "Zr": {"anions_around": 6.633, "median_bond_angstrom": 2.133}}, "largest_force_left_ev_angstrom": 0.068, "structure_from_learned_potential": {"lattice_angstrom": [[10.774, 0.0, 0.0], [0.0, 10.774, 0.0], [0.0, 0.0, 10.774]], "sites_fractional": [["Hf", 0.101, 0.9711, 0.6549], ["O", 0.3039, 0.4126, 0.4864], ["O", 0.2254, 0.4135, 0.988], ["O", 0.0991, 0.5734, 0.3802], ["Zr", 0.5064, 0.045, 0.0652], ["Zr", 0.9203, 0.2608, 0.425], ["Zr", 0.5838, 0.2503, 0.884], ["Zr", 0.4298, 0.0673, 0.6038], ["O", 0.697, 0.8977, 0.6897], ["O", 0.9049, 0.0914, 0.0738], ["O", 0.2885, 0.6754, 0.4981], ["Zr", 0.8546, 0.015, 0.9218], ["O", 0.4572, 0.6071, 0.0592], ["O", 0.3542, 0.485, 0.7322], ["O", 0.8268, 0.4792, 0.4032], ["Zr", 0.5947, 0.2312, 0.2986], ["Zr", 0.4617, 0.7416, 0.5128], ["O", 0.2567, 0.6933, 0.2148], ["Zr", 0.6436, 0.5202, 0.3935], ["O", 0.1193, 0.8879, 0.4808], ["O", 0.8476, 0.8746, 0.2278], ["O", 0.8141, 0.2332, 0.5776], ["O", 0.9342, 0.7545, 0.4334], ["O", 0.4389, 0.8737, 0.3704], ["O", 0.2121, 0.955, 0.9575], ["Zr", 0.3484, 0.2994, 0.0941], ["O", 0.8131, 0.9646, 0.467], ["O", 0.0318, 0.0568, 0.8139], ["Zr", 0.7583, 0.505, 0.8096], ["Zr", 0.2074, 0.2679, 0.5564], ["Hf", 0.9768, 0.9359, 0.3536], ["O", 0.719, 0.6615, 0.7085], ["O", 0.2477, 0.7264, 0.9554], ["O", 0.6196, 0.3872, 0.7393], ["Zr", 0.9658, 0.2365, 0.7184], ["Zr", 0.9488, 0.5244, 0.2617], ["O", 0.8122, 0.1332, 0.7816], ["Zr", 0.3281, 0.8563, 0.8308], ["O", 0.3742, 0.9125, 0.1406], ["O", 0.5413, 0.5731, 0.5525], ["Zr", 0.306, 0.9977, 0.3059], ["O", 0.5959, 0.4249, 0.2411], ["O", 0.6761, 0.6291, 0.9453], ["O", 0.9872, 0.8361, 0.9719], ["O", 0.6603, 0.0943, 0.9618], ["Zr", 0.681, 0.9013, 0.3201], ["Zr", 0.1907, 0.1346, 0.8986], ["O", 0.323, 0.4093, 0.2324], ["O", 0.4372, 0.8765, 0.6434], ["O", 0.5679, 0.1265, 0.7229], ["O", 0.6269, 0.7894, 0.1781], ["O", 0.909, 0.6035, 0.9191], ["Zr", 0.1476, 0.8086, 0.0933], ["O", 0.1845, 0.1859, 0.0929], ["O", 0.1742, 0.7934, 0.7082], ["Zr", 0.616, 0.7857, 0.8306], ["Zr", 0.8143, 0.7758, 0.5852], ["O", 0.0363, 0.1192, 0.5623], ["O", 0.9635, 0.4194, 0.0972], ["O", 0.0265, 0.2534, 0.9312], ["O", 0.2698, 0.025, 0.7328], ["O", 0.7734, 0.5813, 0.1769], ["O", 0.771, 0.2385, 0.3057], ["O", 0.5774, 0.0798, 0.4784], ["O", 0.7506, 0.8575, 0.9485], ["O", 0.4667, 0.4023, 0.9551], ["Zr", 0.7176, 0.0776, 0.6164], ["O", 0.1365, 0.9328, 0.2379], ["Zr", 0.0082, 0.2297, 0.1389], ["Hf", 0.284, 0.5444, 0.3469], ["O", 0.9632, 0.6472, 0.6478], ["Zr", 0.4424, 0.7404, 0.1846], ["O", 0.4676, 0.6228, 0.3343], ["Zr", 0.6104, 0.4892, 0.0677], ["O", 0.1608, 0.2546, 0.7406], ["O", 0.7148, 0.3801, 0.9549], ["O", 0.0366, 0.3477, 0.5553], ["Zr", 0.4699, 0.4087, 0.617], ["O", 0.3933, 0.1599, 0.9433], ["O", 0.9902, 0.1189, 0.3136], ["Zr", 0.0399, 0.4428, 0.9277], ["O", 0.138, 0.5696, 0.8286], ["O", 0.4465, 0.6994, 0.812], ["O", 0.5771, 0.3526, 0.4565], ["O", 0.3882, 0.142, 0.2288], ["O", 0.6612, 0.7541, 0.4514], ["O", 0.9141, 0.408, 0.7785], ["O", 0.5446, 0.2468, 0.1034], ["Zr", 0.0264, 0.7206, 0.8154], ["O", 0.0034, 0.6832, 0.1544], ["O", 0.3798, 0.2437, 0.6443], ["Zr", 0.333, 0.5507, 0.8969], ["O", 0.2872, 0.1014, 0.4707], ["O", 0.0272, 0.3508, 0.297], ["Zr", 0.0959, 0.6982, 0.5221], ["O", 0.4915, 0.9114, 0.9157], ["O", 0.9425, 0.8727, 0.6979], ["Zr", 0.8285, 0.7314, 0.0746], ["O", 0.6127, 0.0446, 0.2261]]}, "structure_after_r2scan": {"lattice_angstrom": [[10.652, 0.073, 0.31], [0.073, 10.931, -0.052], [0.31, -0.052, 10.684]], "sites_fractional": [["Hf", 0.1031, 0.9683, 0.6582], ["O", 0.3129, 0.4023, 0.47], ["O", 0.2092, 0.4227, 0.9976], ["O", 0.1113, 0.5697, 0.381], ["Zr", 0.4927, 0.0463, 0.0693], ["Zr", 0.928, 0.2846, 0.4286], ["Zr", 0.5801, 0.2439, 0.8788], ["Zr", 0.4336, 0.0624, 0.604], ["O", 0.6962, 0.8919, 0.7063], ["O", 0.8967, 0.08, 0.0726], ["O", 0.2975, 0.6679, 0.4939], ["Zr", 0.8468, 0.005, 0.9229], ["O", 0.439, 0.6212, 0.0448], ["O", 0.3581, 0.4853, 0.7153], ["O", 0.8404, 0.4649, 0.4112], ["Zr", 0.6207, 0.2491, 0.2715], ["Zr", 0.4688, 0.7367, 0.5164], ["O", 0.2608, 0.7019, 0.2218], ["Zr", 0.6652, 0.5329, 0.374], ["O", 0.1285, 0.8954, 0.4753], ["O", 0.845, 0.8856, 0.238], ["O", 0.8212, 0.2189, 0.5747], ["O", 0.9447, 0.7573, 0.4334], ["O", 0.4443, 0.8709, 0.3729], ["O", 0.2117, 0.9533, 0.9618], ["Zr", 0.325, 0.2945, 0.0926], ["O", 0.8157, 0.957, 0.4812], ["O", 0.0276, 0.0563, 0.8194], ["Zr", 0.751, 0.5, 0.8126], ["Zr", 0.215, 0.2645, 0.563], ["Hf", 0.9743, 0.9434, 0.3568], ["O", 0.7187, 0.6563, 0.7109], ["O", 0.2276, 0.7231, 0.9385], ["O", 0.622, 0.3803, 0.7297], ["Zr", 0.9643, 0.2339, 0.7246], ["Zr", 0.9637, 0.5308, 0.2651], ["O", 0.8073, 0.133, 0.7878], ["Zr", 0.3275, 0.855, 0.8266], ["O", 0.3727, 0.9099, 0.1463], ["O", 0.5526, 0.5676, 0.5401], ["Zr", 0.2957, 0.9918, 0.3135], ["O", 0.6385, 0.4335, 0.2181], ["O", 0.6611, 0.6116, 0.9518], ["O", 0.9834, 0.8367, 0.9789], ["O", 0.6508, 0.0886, 0.9637], ["Zr", 0.6658, 0.9161, 0.3359], ["Zr", 0.1784, 0.1306, 0.9046], ["O", 0.3718, 0.4303, 0.2034], ["O", 0.4359, 0.875, 0.6423], ["O", 0.5647, 0.1215, 0.7246], ["O", 0.6306, 0.8035, 0.183], ["O", 0.9045, 0.6045, 0.9222], ["Zr", 0.1498, 0.8081, 0.0957], ["O", 0.1616, 0.1922, 0.0898], ["O", 0.1768, 0.794, 0.7032], ["Zr", 0.6145, 0.7736, 0.8437], ["Zr", 0.8173, 0.7746, 0.5918], ["O", 0.0579, 0.1234, 0.5761], ["O", 0.943, 0.4268, 0.1034], ["O", 0.0043, 0.2558, 0.9361], ["O", 0.2688, 0.0253, 0.7353], ["O", 0.7878, 0.6165, 0.2344], ["O", 0.8014, 0.2505, 0.2666], ["O", 0.5914, 0.0501, 0.4854], ["O", 0.747, 0.8457, 0.9577], ["O", 0.4445, 0.3943, 0.939], ["Zr", 0.7253, 0.067, 0.6256], ["O", 0.132, 0.938, 0.2344], ["Zr", 0.9729, 0.2336, 0.1411], ["Hf", 0.2997, 0.5382, 0.3444], ["O", 0.9698, 0.6545, 0.6486], ["Zr", 0.4483, 0.744, 0.1831], ["O", 0.4821, 0.6215, 0.324], ["Zr", 0.5613, 0.4752, 0.0598], ["O", 0.1608, 0.2589, 0.7518], ["O", 0.6972, 0.3744, 0.9505], ["O", 0.0427, 0.3482, 0.5583], ["Zr", 0.4845, 0.4027, 0.603], ["O", 0.3855, 0.1592, 0.9478], ["O", 0.9849, 0.1237, 0.3283], ["Zr", 0.0288, 0.4425, 0.9299], ["O", 0.1336, 0.5588, 0.8188], ["O", 0.4437, 0.6972, 0.8012], ["O", 0.5902, 0.3499, 0.4325], ["O", 0.3589, 0.1352, 0.2166], ["O", 0.665, 0.7592, 0.4559], ["O", 0.9114, 0.4074, 0.7777], ["O", 0.5318, 0.2569, 0.0992], ["Zr", 0.0295, 0.7171, 0.8234], ["O", 0.0114, 0.685, 0.1551], ["O", 0.3899, 0.2437, 0.6373], ["Zr", 0.3203, 0.5484, 0.8821], ["O", 0.2992, 0.0999, 0.4742], ["O", 0.0455, 0.3534, 0.2874], ["Zr", 0.1043, 0.7037, 0.518], ["O", 0.4844, 0.903, 0.9212], ["O", 0.9402, 0.8756, 0.7058], ["Zr", 0.8273, 0.7451, 0.0995], ["O", 0.6035, 0.0582, 0.2297]]}, "run_times": ["r²SCAN and HSE06 on the channel's crystal in our DFT code (8 atoms): 8 s on 16 vCPUs (Intel Xeon).", "melt, quench and vibrations of the glass with PET-MAD, 6 runs (99 atoms): 2,124 to 2,845 s each on 4 vCPUs (AMD EPYC).", "r²SCAN relaxation of the glass in our DFT code, 6 runs (99 atoms): 138 to 307 s each on 16 vCPUs (AMD EPYC).", "levels of the glass in our DFT code, once with HSE06 and twice with dielectric-dependent PBE0, 6 runs (99 atoms): 221 to 571 s each on 16 vCPUs (AMD EPYC, Intel Xeon).", "melt and quench of the insulator on the channel with PET-MAD, 10 runs (273 atoms): 1,238 to 2,720 s each on 16 vCPUs (AMD EPYC).", "r²SCAN relaxation of the stack in our DFT code, 10 runs (369 atoms): 180 to 491 s each on 16 vCPUs (AMD EPYC)."]}